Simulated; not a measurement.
{"formula": "Ca2SnS4", "space_group": "Cmmm", "property": "lattice thermal conductivity", "of": {"temperature_K": 300}, "method": {"name": "the phonons' Boltzmann equation with three-phonon, four-phonon and isotope scattering, and wave-like tunnelling between branches, on forces from r²SCAN+rVV10", "program": "The DFT code, phono3py 4.13 and FourPhonon 1.3, with our own scripts for the force constants", "known_error": "In our test of r²SCAN near 300 K on 44 crystals that are bonded in three dimensions, it lay typically 13% above single crystals' measured values and 50% above polycrystals', and one in ten was off by a factor of 2."}, "notes": ["The crystal is taken as perfectly ordered, and any mixing of its elements on one kind of site, as in a solid solution, would usually lower the conductivity, and greatly if their masses differ widely.", "The conductivity is a mean over directions, for the perfect lattice as it is at 0 K, whether or not that survives to this temperature.", "The force constants were fitted to the forces in 148 randomly displaced supercells, with Born charges found by perturbation theory with r²SCAN.", "The strongest bonds set the cubic forces' share, which says little of a loosely held atom.", "The carriers' medians are weighted by the heat that each mode carries, and that of the free path needn't be the product of the other two. These medians follow whichever modes still carry the heat, so more scattering can raise them.", "Branches are counted from the lowest at each wavevector.", "The phonons' mesh has 1,530 wavevectors, and a listed mode's share of the heat is that of all its equivalent wavevectors together. The modes nearest Γ also stand for the longer waves that the mesh misses, so their shares, and those of the lowest frequencies, depend on the mesh.", "Tunnelling between branches is in the conductivity, and is left out of the shares of the heat and of the medians.", "An element's sites are numbered in the order in which the structure lists them.", "Wavevectors q are in the reciprocal axes of the conventional cell. After ≡ comes the shortest equivalent one.", "The values leave out spin–orbit coupling.", "The remaining notes are on the crystal's structure and ground state.", "The gap in r²SCAN+rVV10 is typically 20 to 30% too narrow, by our tests."], "caution": "Some of these results are doubtful; see the notes after them.", "structure": {"cell": {"a": 8.091, "b": 11.235, "c": 3.836}, "sites": [["Ca", "4e", 0.25, 0.25, 0], ["Sn", "2c", 0.5, 0, 0.5], ["S", "4g", 0.2807, 0, 0], ["S", "4j", 0, 0.2699, 0.5]], "relaxed_in": "r²SCAN+rVV10", "starting_structure": "a calculated one from the Materials Project"}, "values": {"conductivity_W_per_m_K": 6.4, "conductivity_by_axis_W_per_m_K": {"a": 5.3, "b": 4.9, "c": 9.2}, "isotopically_pure_conductivity_W_per_m_K": 6.5, "conductivity_in_100_nm_grains_W_per_m_K": 4.2, "conductivity_by_axis_within_one_100_nm_grain_W_per_m_K": {"a": 3.5, "b": 3.0, "c": 6.2}, "frequency_below_which_heat_is_carried_in_100_nm_grains_cm-1": {"50%": 92, "90%": 210}, "percent_of_heat_by_the_lowest_three_branches_in_100_nm_grains": 54, "lattice_thermal_diffusivity_mm2_per_s": 4.2, "isochoric_heat_capacity_MJ_per_m3_K": 1.52, "heat_carriers": {"median_free_path_nm": 26, "median_speed_km_per_s": 2.7, "median_lifetime_ps": 10, "percent_of_heat_capacity_that_carries_half_the_heat": 2.3}, "frequency_below_which_heat_is_carried_cm-1": {"50%": 62, "90%": 174}, "percent_of_heat_by_frequency_cm-1": {"0 to 25": 17, "25 to 50": 24, "50 to 75": 17, "75 to 100": 10, "100 to 125": 10, "125 to 150": 8, "150 to 175": 4, "175 to 200": 2, "200 to 225": 2, "225 to 250": 2, "over 250": 3}, "percent_of_heat_by_branch": {"1": 27, "2": 19, "3": 21, "4": 6, "5": 8, "6": 5, "7 to 21": 14}, "modes_that_carry_the_most_heat": [{"branch": 1, "at": "q = (0, 0, 1/17)", "equivalent_wavevectors": 2, "frequency_cm-1": 14, "speed_km_per_s": 2.8, "lifetime_ps": 440, "percent_of_heat": 3.1}, {"branch": 1, "at": "q = (0, 1/5, 0)", "equivalent_wavevectors": 2, "frequency_cm-1": 16, "speed_km_per_s": 2.7, "lifetime_ps": 310, "percent_of_heat": 2.5}, {"branch": 1, "at": "q = (1/9, 0, 1/17)", "equivalent_wavevectors": 4, "frequency_cm-1": 19, "speed_km_per_s": 2.7, "lifetime_ps": 210, "percent_of_heat": 2.3}, {"branch": 2, "at": "q = (0, 1/5, 0)", "equivalent_wavevectors": 2, "frequency_cm-1": 17, "speed_km_per_s": 2.7, "lifetime_ps": 260, "percent_of_heat": 2.0}, {"branch": 1, "at": "q = (1/9, 0, 0)", "equivalent_wavevectors": 2, "frequency_cm-1": 13, "speed_km_per_s": 2.8, "lifetime_ps": 340, "percent_of_heat": 2.0}, {"branch": 3, "at": "q = (0, 0, 1/17)", "equivalent_wavevectors": 2, "frequency_cm-1": 30, "speed_km_per_s": 5.8, "lifetime_ps": 58, "percent_of_heat": 1.7}, {"branch": 3, "at": "q = (0, 1/5, 1/17)", "equivalent_wavevectors": 4, "frequency_cm-1": 41, "speed_km_per_s": 5.0, "lifetime_ps": 38, "percent_of_heat": 1.6}, {"branch": 1, "at": "q = (1/9, 1/5, 1/17)", "equivalent_wavevectors": 8, "frequency_cm-1": 27, "speed_km_per_s": 2.9, "lifetime_ps": 62, "percent_of_heat": 1.5}], "heat_capacity_weighted_anharmonic_linewidth_percent_of_frequency": 1.5, "cubic_forces_at_classical_thermal_displacements_percent_of_harmonic": 20, "four_phonon_percent_of_heat_carrying_phonons_scattering": 6, "tunnelling_percent_of_conductivity": 3}, "ground_state": {"method": "r²SCAN+rVV10", "program": "dft", "energy_above_hull_meV_per_atom": 31, "magnetic_order": "none"}, "notes_on_the_results": {"notes": ["The conductivity would be 6% higher without four-phonon scattering, and unchanged in the relaxation-time approximation.", "Our own correction for the longest sound waves, which phono3py's mesh samples poorly, gives 10% of the conductivity.", "The grains' walls are taken to scatter every phonon. The conductivity in grains includes 0.18 W/(m K) of tunnelling, which was calculated again with the walls' scattering added to the modes' widths. The values by axis within one grain include tunnelling.", "By the fitted force constants, the lowest optical mode at Γ is 88 cm⁻¹, moving the atoms mostly along a, with 49% of its kinetic energy on Ca, 26% on Sn and 25% on S (13% on S2 and 12% on S1); and the lowest mode of the waves that double the cell, at the zone-boundary point q = (1, 0, 0) ≡ (0, 1, 0), is 15 cm⁻¹, with 62% of its kinetic energy on Ca and 38% on S (27% on S2 and 11% on S1). Under 40 cm⁻¹ the fit can be off by tens of cm⁻¹, and can hide a weak instability. A mode can be low because its atoms are heavy, so these shares needn't show which atom is held most loosely.", "In its harmonic spectrum, by frozen waves, a mode at Γ or on the zone's boundary is too soft, beside the calculation's noise, to be sure of its frequency or that it's real.", "The remaining notes are on the crystal's structure and ground state.", "Another structure of this formula, one from the Materials Project in space group Pbam, lies 13 meV per atom below the crystal.", "Another structure of this formula, one from the Materials Project in space group Pnma, lies 9 meV per atom below the crystal."]}, "run_times": {"this_property": ["Drawing of randomly displaced supercells: 1 s on 4 vCPUs (AMD EPYC).", "r²SCAN+rVV10 single point, 86 runs: from 3 s (28 atoms, 12 k-points) to 30 s (35 atoms, 32 k-points) on 16 vCPUs, summing to 11 min.", "r²SCAN+rVV10 single point, 66 runs: from 6 s (21 atoms, 2×2×2 k-mesh) to 18 s (28 atoms, 2×2×2 k-mesh) on 4 vCPUs, summing to 13 min.", "r²SCAN DFPT permittivity and Born charges with their ground state (7 atoms, 120 k-points, further k-points of its own for the field's response): 31 s on 4 vCPUs (Intel Xeon 6975P-C).", "phono3py and FourPhonon, phonon Boltzmann transport with three-phonon scattering and randomly sampled four-phonon processes, after a fit of force constants to given forces (7 atoms, 1,530 three-phonon q-points): 4.4 min on 16 vCPUs (AMD EPYC).", "Together these used 4.9 vCPU-hours."]}}